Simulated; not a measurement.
{"molecule": "GeCl2(CO)", "what": "The cross section and rate for the ionisation of carbonyldichlorogermanium by electrons, with its polarisability, in the gas", "formula": "CCl2GeO", "ligands": {"CO": "carbonyl"}, "about": "Each species is calculated as one molecule in vacuum, in its lowest form found. Molecules are chosen to fill series, and some have never been made.", "series": ["The ions of MCl2(CO), in the gas", "The ions of GeCl2L (L neutral), in the gas"], "method": {"structure": "The lowest form found of the neutral, a singlet, from starts that the learned potential OrbMol-v2 proposed. It was relaxed in ωB97X-D3(BJ), in PySCF.", "cross_section": "The binary-encounter-Bethe (BEB) model of Kim and Rudd (Phys. Rev. A 50, 3954), a formula with no fitted constant, on the binding and kinetic energies of Hartree–Fock orbitals from PySCF 2.15.1. Those are in def2-TZVP. The level with the largest share (94%) of the orbital that ωB97X-D3(BJ)'s ion lacks is moved to ωB97M-V's vertical ionisation energy, as is any that lies above that, and the others keep Hartree–Fock's energies, which are often too deep. The rates depend strongly on those levels, so they're rougher than the peak. It's the total over all the ions that a collision gives, but leaves out excitation followed by autoionisation. Orbitals of like energies are listed together. Atoms beyond Ne have that basis uncontracted, and SBKJC core potentials, after Huo and Kim (Chem. Phys. Lett. 319, 576). Ionisation from those cores is left out.", "on_G₀W₀'s_levels": "The same sum, on ωB97X-D3(BJ)'s orbitals in that basis, with their binding energies from PySCF's G₀W₀ (density-fitted, by analytic continuation), and with no level moved. Each estimates a band of the photoelectron spectrum, without spin–orbit coupling, though beyond about 20 eV a real band often breaks up into satellites. Levels that DFT puts deeper than 40 eV only keep DFT's energies, and are marked so. A level's make-up is Löwdin's, in the free atoms' orbitals.", "dipole_and_polarisability": "ωB97M-V without its VV10 term, in PySCF, with all electrons in x2c-TZVPPall and diffuse functions. The polarisability is the electronic part alone, from the dipole in small static fields."}, "checks_against_measurements": ["On 13 measured peak cross sections of main-group molecules (etchants, CO2 and halides of Si, Ga, Ge and Sn), BEB on Hartree–Fock's levels is off by a mean of 1.54 Å² (20.6%), and it misses the limits that were set beforehand (20% in values, 50% in their differences, and 85% of those with the right sign). Its mean signed error is -9.8%, and its largest is 3.71 Å². Its differences between related molecules are 38% off, and 10 of the 11 that are clearly not zero have the right sign. On those 13, BEB on G₀W₀'s levels is off by 22.7%, and misses the limits too. On 7 more (alcohols, oxides of nitrogen and C2H2), which are too few to judge, the two are off by 12.5% and 20.6%, or 16.1% and 19.5% with a rough value for SiMe4.", "The rates, and the cross sections away from the peak, aren't checked.", "On 240 measured photoelectron bands up to 20 eV, of 50 small closed-shell molecules with no metal (matched in order), G₀W₀ is off by a mean of 0.24 eV (1.6%) and at most 1.0 eV, which passes the limit of 3% that was set beforehand. On 58 measured first bands of closed shells, many with heavy atoms, G₀W₀ is off by a mean of 0.15 eV (1.3%) and at most 0.5 eV, which passes the limit of 3% that was set beforehand. Radicals' aren't checked.", "On 16 measured polarisabilities (of hydrides, halides, three metallocenes and OsO4), ωB97M-V is off by a mean of 0.31 Å³ (3.6%), which passes the limit of 6% that was set beforehand, as do its trends. It had no case like this one, so this counts as unchecked."], "vertical_ionisation_energy_eV": {"ωB97M-V": 10.09, "PBE0-D3(BJ)": 9.95, "r²SCAN-D4": 9.88, "B2GP-PLYP-D3(BJ)": 10.04, "CCSD(T)": 10.16}, "Hartree–Fock_orbitals_[binding_eV,kinetic_eV,electrons]": [[10.4, 19.2, 2, "moved to the ionisation energy"], [12.0, 24.5, 2], [12.4, 22.9, 2], [12.8, 23.8, 2], [13.4, 19.9, 2], [14.1, 21.6, 2], [16.4, 35.4, 2], [18.3, 54.0, 4], [18.8, 19.4, 2], [22.7, 71.8, 2], [29.0, 14.7, 2], [29.8, 13.0, 2], [42.4, 78.9, 2], [310.1, 436.2, 2], [563.2, 794.4, 2]], "BEB_cross_section_Å²": {"12 eV": 0.333, "15 eV": 1.73, "20 eV": 4.47, "30 eV": 8.38, "50 eV": 11.5, "70 eV": 12.0, "100 eV": 11.6, "200 eV": 9.05, "500 eV": 5.25, "1000 eV": 3.16}, "its_peak": {"eV": 71, "Å²": 12.0}, "BEB_rate_coefficient_for_Maxwellian_electrons_m³_per_s": {"kT = 2 eV": {"value": 2.6e-16, "with_the_methods'_highest_and_lowest_ionisation_energies": [2.5e-16, 2.8e-16]}, "kT = 3 eV": {"value": 2.3e-15, "with_the_methods'_highest_and_lowest_ionisation_energies": [2.2e-15, 2.4e-15]}, "kT = 5 eV": {"value": 1.6e-14, "with_the_methods'_highest_and_lowest_ionisation_energies": [1.6e-14, 1.6e-14]}, "kT = 10 eV": {"value": 8.4e-14, "with_the_methods'_highest_and_lowest_ionisation_energies": [8.3e-14, 8.5e-14]}}, "on_G₀W₀'s_levels": {"G₀W₀_levels_[binding_eV,kinetic_eV,electrons,make-up]": [[10.2, 20.6, 2, "50% Cl 3p, 26% Ge 4s"], [11.2, 24.7, 2, "99% Cl 3p"], [11.6, 23.1, 2, "99% Cl 3p"], [12.0, 24.9, 2, "85% Cl 3p"], [12.5, 19.5, 2, "83% Cl 3p"], [13.2, 21.6, 2, "81% Cl 3p"], [15.1, 37.2, 2, "36% C 2s, 24% C 2p"], [17.3, 18.1, 2, "43% Ge 4s, 30% Cl 3p"], [17.7, 55.5, 4, "70% O 2p, 26% C 2p"], [20.5, 71.7, 2, "61% O 2p, 21% O 2s"], [24.3, 14.9, 2, "90% Cl 3s"], [25.1, 12.9, 2, "80% Cl 3s"], [36.7, 80.2, 2, "58% O 2s"], [283.7, 435.4, 2, "100% C 1s", "DFT's"], [526.7, 793.7, 2, "100% O 1s", "DFT's"]], "BEB_cross_section_Å²": {"12 eV": 0.428, "15 eV": 2.25, "20 eV": 5.37, "30 eV": 9.7, "50 eV": 12.9, "70 eV": 13.4, "100 eV": 12.8, "200 eV": 9.92, "500 eV": 5.71, "1000 eV": 3.43}, "its_peak": {"eV": 68, "Å²": 13.4}, "BEB_rate_coefficient_for_Maxwellian_electrons_m³_per_s": {"kT = 2 eV": 3.2e-16, "kT = 3 eV": 2.8e-15, "kT = 5 eV": 1.9e-14, "kT = 10 eV": 9.8e-14}, "agreement": "Its first level, at 10.19 eV, is 1% above ωB97M-V's vertical ionisation energy. Its peak is 12% above that on Hartree–Fock's levels, and its rate at kT = 3 eV is 24% above theirs."}, "in_ωB97M-V": {"dipole_moment_D": 2.72, "mean_polarisability_Å³": 11.1}, "atoms_in_ωB97X-D3(BJ)_Å": "Ge 0.000 0.000 0.000; Cl -1.567 -0.020 -1.535; Cl 1.662 0.747 -1.220; C -0.661 2.627 0.309; O -0.918 3.716 0.238", "run_times": ["ωB97X-D3(BJ) relaxations of a neutral species, with its vibrations, and its single points in four functionals and with spin–orbit coupling, and its ions at that structure, its Hartree–Fock orbitals and its dipole in small fields, in PySCF (5 atoms): 426 s on 4 vCPUs (AMD EPYC).", "ωB97X-D3(BJ) single points of a neutral and its cation, with the neutral's Hartree–Fock orbitals and G0W0 levels, in PySCF (5 atoms): 72 s on 4 vCPUs (Intel Xeon)."]}